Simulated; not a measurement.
{"material": "GdSi on CdZnTe₂(001)", "family": "semiconductors under one contact", "design": {"semiconductor": "CdZnTe2", "face": "(001)", "contact": "GdSi"}, "name": "GdSi on CdZnTe₂(001)", "semiconductor": "CdZnTe2", "semiconductor_face": "(001)", "contact": "GdSi", "contact_structure": "FeB type", "contact_space_group": "Pnma", "spin": "none, so any magnetic order is left out", "terminating_element": null, "segregated_element": null, "method": "Periodic cells of alternating semiconductor and contact, each with two interfaces and its own orientation of the contact, which takes the strain. The learned potential PET-MAD chose each cell's endings and arrangement. Our DFT code then relaxed all but the semiconductor's middle in r²SCAN (PAW, 480 eV). A barrier joins r²SCAN's Fermi level to the bulk's HSE06 band edges through the electrostatic potential in that middle, with spin–orbit coupling in the valence edge. It and the interface energy are means of the cell's two interfaces. The interface energy is against the bulk semiconductor and the strained contact, whose strain energy is the learned potential's, at the chemical potentials given, which are in the middle of any range that is left free, and against the pure element for any added atoms. That with no reservoir has each cell at the potentials that favour it least, of those that the two crystals allow with the difference between the two mixed elements held as given. A relaxation has settled once its forces are under 0.12 eV/Å and the next step promises under 0.03 eV, or once they are under 0.35 eV/Å and two steps have gained under 0.03 eV.", "check_against_measurements": {"summary": "The calculated electron barriers were compared with 84 published values, for cleanly laid metals and a few silicides on 16 semiconductors, and their difference between two semiconductors under one contact was 0.42 eV off (root mean square), or 0.38 eV without two partly finished cases. Diamond, SiC, GaN and ZnO were then set aside, as their barriers had been 0.6 to 1.2 eV off in separate checks of changing the contact, and on the other eleven it was 0.30 eV off, against 0.58 eV for predicting none, with barriers that were 0.16 eV too low on average, and nearly 0.4 eV on ZnS, ZnTe and CdTe. The difference between two contacts on one III–V crystal was worse than predicting none, and so was that between two nitrides or other such compounds on Si or Ge. On Ge, counting a later comparison, six of the seven contacts that were calculated under 0.35 eV measure 0.49 to 0.60. The ordered alloys, InAs, GaSb, AlSb, AlP, BP, BAs, BeTe, CdSe, the polar faces of CdS, compound contacts on any of these but Si and Ge, hole barriers, interface energies and the effect of changing the face are unchecked.", "properties": {"electron barrier": {"bar": "missed, with an error in a change of 0.42 eV, against a bar of 0.40 and 1.50 for predicting no change, once two partly finished cases are counted", "least_change_taken_as_resolved": "0.45 eV"}}, "failed": {"a barrier's change between two contacts on one III–V crystal": "an error in a change of 0.22 eV, against a bar of 0.40 and 0.17 for predicting no change", "a barrier's change between two nitrides or other such compounds on Si or Ge": "an error in a change of 0.36 eV, against a bar of 0.40 and 0.26 for predicting no change"}}, "known_limit": "Where our DFT code holds a lanthanide's 4f shell in the core, it uses pslibrary's PAW files with an added f projector. That projector was set by agreement with VASP, so a repeat in VASP isn't wholly independent.", "notes": ["the 4f electrons of Gd are held in the core, as for a trivalent atom", "every interface is clean and at 0 K; the search lets the outer 3 to 4 Å of each crystal mix, which for a reactive metal can take up most or all of the contact, as that may be only 11 Å thick", "the search is short and can miss the lowest arrangement, and the barriers have no image lowering or band bending", "the k-mesh is shifted to leave out the zone's centre, so states at a band's very edge aren't sampled; a negative barrier means that the Fermi level lies in the band, and its size is rough", "VASP supplied the band edges' small steps from the k-mesh to the true extrema, and the spin–orbit shift", "the learned potential was given Y in place of Gd", "the two mixed elements' chemical potentials differ as the energies of formation of CdTe and ZnTe do, or as nearly as the contact allows", "CdZnTe₂ is an ordered crystal, which stands for the alloy with equal parts", "a parent compound's calculated gap is 0.2 to 0.4 eV too narrow, so this crystal's is probably narrower than the real alloy's"], "caution": "Some of these results are doubtful; see the notes after them.", "electron_barrier_eV": 0.44, "hole_barrier_eV": 1.04, "hse06_band_gap_eV": 1.48, "interface_energy_J_per_m2": -0.43, "interface_energy_with_no_reservoir_J_per_m2": 0.62, "values_are": "means over the cells", "cells_without_a_result": 0, "barrier_standard_error_eV": 0.49, "barrier_standard_error_is": "from the difference between a cell's two interfaces", "chemical_potentials_against_the_elements_eV": {"Cd": -0.56, "Zn": -0.56, "Te": -0.56, "Gd": -0.91, "Si": -0.91}, "cells": [{"contact_face": "(100)", "contact_strains_percent": [4.2, 3.5], "area_angstrom2": 119.8, "formula": "Cd24Gd53Si40Te55Zn24", "electron_barrier_eV": 0.44, "hole_barrier_eV": 1.04, "interface_energy_J_per_m2": -0.43, "rough_electron_barriers_at_the_semiconductors_upper_and_lower_faces_from_the_field_in_its_middle_eV": [0.93, -0.05], "k_mesh": [4, 2, 1], "largest_force_eV_per_angstrom": 0.078, "relaxation_settled": true, "thickest_mixed_layer_angstrom": 2.3, "contact_atoms": 93, "contact_atoms_over_3.6_angstrom_from_the_semiconductors": 70, "structure_from_the_learned_potential": {"lattice_angstrom": [[4.468, 8.936, 0.0], [-8.936, 8.936, 0.0], [1.339, -1.631, 45.899]], "species": ["Si", "Si", "Si", "Si", "Si", "Si", "Si", "Si", "Si", "Si", "Gd", "Gd", "Gd", "Gd", "Gd", "Gd", "Gd", "Gd", "Gd", "Gd", "Te", "Te", "Te", "Te", "Te", "Te", "Cd", "Cd", "Cd", "Gd", "Cd", "Gd", "Cd", "Cd", "Te", "Te", "Te", "Te", "Te", "Te", "Zn", "Zn", "Zn", "Zn", "Zn", "Zn", "Te", "Te", "Te", "Te", "Te", "Te", "Cd", "Cd", "Cd", "Cd", "Cd", "Cd", "Te", "Te", "Te", "Te", "Te", "Te", "Zn", "Zn", "Zn", "Zn", "Zn", "Zn", "Te", "Te", "Te", "Te", "Te", "Te", "Cd", "Cd", "Cd", "Cd", "Cd", "Cd", "Te", "Te", "Te", "Te", "Te", "Te", "Zn", "Zn", "Zn", "Zn", "Zn", "Zn", "Te", "Te", "Te", "Te", "Te", "Te", "Cd", "Cd", "Cd", "Cd", "Cd", "Cd", "Te", "Te", "Te", "Te", "Te", "Te", "Zn", "Zn", "Zn", "Zn", "Gd", "Zn", "Te", "Te", "Zn", "Te", "Te", "Te", "Te", "Te", "Gd", "Gd", "Gd", "Gd", "Gd", "Gd", "Gd", "Gd", "Gd", "Gd", "Si", "Si", "Si", "Si", "Si", "Si", "Si", "Si", "Si", "Si", "Gd", "Gd", "Gd", "Gd", "Gd", "Gd", "Gd", "Gd", "Gd", "Gd", "Si", "Si", "Si", "Si", "Si", "Si", "Si", "Si", "Si", "Si", "Gd", "Gd", "Gd", "Gd", "Gd", "Gd", "Gd", "Gd", "Gd", "Gd", "Si", "Si", "Si", "Si", "Si", "Si", "Si", "Si", "Si", "Si", "Gd", "Gd", "Gd", "Gd", "Gd", "Gd", "Gd", "Gd", "Gd", "Gd"], "cartesian_positions_angstrom": [[-1.448, 7.248, -17.255], [-5.036, 5.465, -17.244], [2.156, 9.037, -17.241], [-4.118, 12.585, -17.208], [-7.669, 10.82, -17.205], [-1.204, 2.34, -16.589], [-3.001, 14.854, -16.568], [-3.881, 7.697, -16.575], [-0.344, 9.472, -16.569], [-6.588, 13.059, -16.551], [-2.567, 4.954, -15.742], [1.042, 6.761, -15.719], [-1.615, 12.097, -15.687], [-4.288, 17.472, -15.672], [-5.186, 10.279, -15.622], [1.512, 10.319, -14.484], [-5.625, 6.698, -14.459], [-4.749, 13.867, -14.433], [0.578, 3.157, -14.402], [-2.059, 8.432, -14.383], [-0.768, 5.781, -13.505], [2.802, 7.701, -13.411], [0.174, 13.058, -13.338], [-3.33, 11.205, -13.322], [-6.983, 9.39, -13.251], [-6.586, 13.138, -12.154], [-3.242, 15.518, -12.098], [-0.365, 9.682, -12.012], [-1.449, 2.194, -11.897], [-4.526, 9.043, -11.515], [-2.037, 7.291, -11.283], [-1.896, 12.889, -11.116], [2.17, 6.636, -10.744], [-6.677, 11.126, -10.284], [-4.576, 6.624, -9.598], [0.1, 11.232, -9.448], [-4.319, 15.664, -9.344], [-4.042, 11.112, -9.26], [-0.121, 6.769, -9.231], [-0.221, 2.198, -9.201], [-4.442, 4.462, -7.839], [-4.452, 8.728, -7.797], [-4.464, 13.49, -7.794], [-0.006, -0.03, -7.783], [-0.019, 4.483, -7.814], [-0.012, 9.044, -7.84], [-2.234, 13.403, -6.376], [-6.702, 8.936, -6.376], [2.234, 4.468, -6.376], [2.234, 8.936, -6.376], [-2.234, 4.468, -6.376], [-2.234, 8.936, -6.376], [-2.234, 11.169, -4.653], [-6.702, 6.702, -4.653], [-6.702, 11.169, -4.653], [2.234, 6.702, -4.653], [-2.234, 2.234, -4.653], [-2.234, 6.702, -4.653], [0.0, 11.169, -2.929], [-4.468, 6.702, -2.929], [-4.468, 11.169, -2.929], [-4.468, 15.637, -2.929], [0.0, 2.234, -2.929], [0.0, 6.702, -2.929], [-4.468, 4.468, -1.464], [-4.468, 8.936, -1.464], [-4.468, 13.403, -1.464], [0.0, 0.0, -1.464], [0.0, 4.468, -1.464], [0.0, 8.936, -1.464], [-2.234, 13.403, 0.0], [-6.702, 8.936, 0.0], [2.234, 4.468, 0.0], [2.234, 8.936, 0.0], [-2.234, 4.468, 0.0], [-2.234, 8.936, 0.0], [-2.234, 11.169, 1.724], [-6.702, 6.702, 1.724], [-6.702, 11.169, 1.724], [2.234, 6.702, 1.724], [-2.234, 2.234, 1.724], [-2.234, 6.702, 1.724], [0.0, 11.169, 3.447], [-4.468, 6.702, 3.447], [-4.468, 11.169, 3.447], [-4.468, 15.637, 3.447], [0.0, 2.234, 3.447], [0.0, 6.702, 3.447], [-4.468, 4.468, 4.912], [-4.468, 8.936, 4.912], [-4.468, 13.403, 4.912], [0.0, 0.0, 4.912], [0.0, 4.468, 4.912], [0.0, 8.936, 4.912], [-2.234, 13.403, 6.376], [-6.702, 8.936, 6.376], [2.234, 4.468, 6.376], [2.234, 8.936, 6.376], [-2.234, 4.468, 6.376], [-2.234, 8.936, 6.376], [-2.132, 11.162, 8.082], [-6.568, 6.721, 8.181], [-6.823, 11.157, 8.062], [2.269, 6.681, 8.134], [-2.496, 2.246, 8.024], [-2.098, 6.686, 8.109], [-0.044, 11.391, 9.865], [-4.285, 6.549, 9.786], [-0.146, 2.405, 9.833], [-4.594, 11.298, 9.841], [0.098, 6.571, 9.983], [-4.486, 15.762, 9.986], [0.516, 9.022, 10.877], [-3.962, 8.888, 10.818], [3.135, 9.022, 10.874], [-5.68, 13.738, 11.332], [-6.93, 10.908, 11.853], [0.685, 4.763, 12.092], [-1.902, 9.377, 12.423], [-5.919, 8.053, 12.535], [1.9, 10.361, 12.677], [0.047, 0.558, 13.799], [-2.497, 5.803, 13.83], [1.158, 7.561, 13.858], [-1.627, 13.141, 13.879], [-4.992, 11.451, 13.987], [-3.8, 8.57, 14.688], [-0.309, 10.422, 14.733], [-1.176, 3.268, 14.738], [2.354, 4.969, 14.785], [-2.87, 15.773, 14.854], [-0.745, 6.856, 16.09], [-6.998, 10.454, 16.077], [-4.302, 5.09, 16.126], [2.82, 8.646, 16.114], [-3.357, 12.305, 16.223], [-2.096, 9.612, 16.969], [-4.806, 14.976, 16.96], [0.554, 4.24, 16.965], [1.47, 11.402, 16.976], [-5.633, 7.862, 16.977], [0.338, 9.177, 17.641], [-0.548, 2.026, 17.636], [-3.206, 7.399, 17.657], [-5.928, 12.739, 17.666], [-2.306, 14.593, 17.694], [-0.97, 11.849, 18.777], [-8.135, 8.289, 18.728], [-1.878, 4.696, 18.758], [-4.566, 10.075, 18.756], [1.686, 6.478, 18.745], [-1.439, 8.292, 19.859], [-4.123, 13.652, 19.855], [2.13, 10.074, 19.846], [-4.999, 6.521, 19.872], [1.229, 2.922, 19.856], [-2.772, 10.954, 20.942], [3.49, 7.374, 20.927], [-3.659, 3.81, 20.946], [-6.344, 9.163, 20.938], [-0.087, 5.586, 20.939], [1.039, 7.812, 21.517], [-1.646, 13.183, 21.526], [0.14, 0.661, 21.517], [-2.533, 6.03, 21.525], [-5.224, 11.392, 21.525], [-0.298, 10.472, 22.596], [-2.976, 15.835, 22.604], [-1.19, 3.322, 22.6], [-3.87, 8.687, 22.6], [2.388, 5.112, 22.601], [-0.741, 6.9, 23.727], [-3.422, 12.262, 23.734], [2.832, 8.685, 23.728], [-4.316, 5.113, 23.73], [-6.999, 10.474, 23.734], [-2.095, 9.599, 24.808], [-4.768, 14.965, 24.81], [1.476, 11.383, 24.806], [-5.662, 7.815, 24.812], [0.588, 4.24, 24.806], [0.355, 9.162, 25.387], [-2.316, 14.529, 25.395], [-0.537, 2.016, 25.388], [-3.215, 7.377, 25.39], [-5.89, 12.742, 25.392], [-1.006, 11.861, 26.475], [-8.128, 8.298, 26.476], [-1.894, 4.716, 26.463], [-4.565, 10.08, 26.485], [1.691, 6.507, 26.467], [-1.449, 8.293, 27.596], [-4.11, 13.652, 27.597], [2.126, 10.068, 27.586], [-5.009, 6.513, 27.611], [1.245, 2.925, 27.577]]}, "structure_relaxed_in_r2scan": {"lattice_angstrom": [[4.468, 8.936, 0.0], [-8.936, 8.936, 0.0], [1.347, -1.645, 46.021]], "species": ["Si", "Si", "Si", "Si", "Si", "Si", "Si", "Si", "Si", "Si", "Gd", "Gd", "Gd", "Gd", "Gd", "Gd", "Gd", "Gd", "Gd", "Gd", "Te", "Te", "Te", "Te", "Te", "Te", "Cd", "Cd", "Cd", "Gd", "Cd", "Gd", "Cd", "Cd", "Te", "Te", "Te", "Te", "Te", "Te", "Zn", "Zn", "Zn", "Zn", "Zn", "Zn", "Te", "Te", "Te", "Te", "Te", "Te", "Cd", "Cd", "Cd", "Cd", "Cd", "Cd", "Te", "Te", "Te", "Te", "Te", "Te", "Zn", "Zn", "Zn", "Zn", "Zn", "Zn", "Te", "Te", "Te", "Te", "Te", "Te", "Cd", "Cd", "Cd", "Cd", "Cd", "Cd", "Te", "Te", "Te", "Te", "Te", "Te", "Zn", "Zn", "Zn", "Zn", "Zn", "Zn", "Te", "Te", "Te", "Te", "Te", "Te", "Cd", "Cd", "Cd", "Cd", "Cd", "Cd", "Te", "Te", "Te", "Te", "Te", "Te", "Zn", "Zn", "Zn", "Zn", "Gd", "Zn", "Te", "Te", "Zn", "Te", "Te", "Te", "Te", "Te", "Gd", "Gd", "Gd", "Gd", "Gd", "Gd", "Gd", "Gd", "Gd", "Gd", "Si", "Si", "Si", "Si", "Si", "Si", "Si", "Si", "Si", "Si", "Gd", "Gd", "Gd", "Gd", "Gd", "Gd", "Gd", "Gd", "Gd", "Gd", "Si", "Si", "Si", "Si", "Si", "Si", "Si", "Si", "Si", "Si", "Gd", "Gd", "Gd", "Gd", "Gd", "Gd", "Gd", "Gd", "Gd", "Gd", "Si", "Si", "Si", "Si", "Si", "Si", "Si", "Si", "Si", "Si", "Gd", "Gd", "Gd", "Gd", "Gd", "Gd", "Gd", "Gd", "Gd", "Gd"], "cartesian_positions_angstrom": [[-1.455, 7.253, -17.292], [-5.032, 5.475, -17.286], [2.142, 9.044, -17.279], [-4.117, 12.599, -17.252], [-7.68, 10.824, -17.246], [-1.199, 2.325, -16.637], [-2.993, 14.842, -16.626], [-3.875, 7.676, -16.625], [-0.347, 9.479, -16.624], [-6.591, 13.035, -16.599], [-2.554, 4.928, -15.766], [1.046, 6.748, -15.746], [-1.607, 12.084, -15.724], [-4.286, 17.455, -15.695], [-5.185, 10.265, -15.67], [1.543, 10.308, -14.509], [-5.61, 6.682, -14.465], [-4.733, 13.826, -14.461], [0.598, 3.116, -14.408], [-2.033, 8.427, -14.407], [-0.747, 5.756, -13.484], [2.797, 7.672, -13.41], [0.158, 13.04, -13.322], [-3.36, 11.161, -13.363], [-6.989, 9.353, -13.278], [-6.528, 13.092, -12.097], [-3.274, 15.545, -12.157], [-0.206, 9.641, -11.996], [-1.486, 2.192, -11.874], [-4.569, 9.048, -11.467], [-2.044, 7.328, -11.345], [-2.015, 12.798, -11.156], [2.18, 6.576, -10.728], [-6.711, 11.051, -10.274], [-4.598, 6.659, -9.525], [0.131, 11.27, -9.431], [-4.308, 15.668, -9.341], [-4.032, 11.133, -9.216], [-0.132, 6.792, -9.244], [-0.256, 2.215, -9.178], [-4.45, 4.463, -7.842], [-4.452, 8.748, -7.799], [-4.472, 13.501, -7.804], [-0.007, -0.024, -7.79], [-0.015, 4.502, -7.824], [-0.011, 9.075, -7.86], [-2.234, 13.403, -6.376], [-6.702, 8.936, -6.376], [2.234, 4.468, -6.376], [2.234, 8.936, -6.376], [-2.234, 4.468, -6.376], [-2.234, 8.936, -6.376], [-2.234, 11.169, -4.653], [-6.702, 6.702, -4.653], [-6.702, 11.169, -4.653], [2.234, 6.702, -4.653], [-2.234, 2.234, -4.653], [-2.234, 6.702, -4.653], [0.0, 11.169, -2.929], [-4.468, 6.702, -2.929], [-4.468, 11.169, -2.929], [-4.468, 15.637, -2.929], [0.0, 2.234, -2.929], [0.0, 6.702, -2.929], [-4.468, 4.468, -1.464], [-4.468, 8.936, -1.464], [-4.468, 13.403, -1.464], [0.0, 0.0, -1.464], [0.0, 4.468, -1.464], [0.0, 8.936, -1.464], [-2.234, 13.403, 0.0], [-6.702, 8.936, 0.0], [2.234, 4.468, 0.0], [2.234, 8.936, 0.0], [-2.234, 4.468, 0.0], [-2.234, 8.936, 0.0], [-2.234, 11.169, 1.724], [-6.702, 6.702, 1.724], [-6.702, 11.169, 1.724], [2.234, 6.702, 1.724], [-2.234, 2.234, 1.724], [-2.234, 6.702, 1.724], [0.0, 11.169, 3.447], [-4.468, 6.702, 3.447], [-4.468, 11.169, 3.447], [-4.468, 15.637, 3.447], [0.0, 2.234, 3.447], [0.0, 6.702, 3.447], [-4.468, 4.468, 4.912], [-4.468, 8.936, 4.912], [-4.468, 13.403, 4.912], [0.0, 0.0, 4.912], [0.0, 4.468, 4.912], [0.0, 8.936, 4.912], [-2.234, 13.403, 6.376], [-6.702, 8.936, 6.376], [2.234, 4.468, 6.376], [2.234, 8.936, 6.376], [-2.234, 4.468, 6.376], [-2.234, 8.936, 6.376], [-2.145, 11.16, 8.088], [-6.545, 6.722, 8.171], [-6.791, 11.145, 8.081], [2.252, 6.679, 8.144], [-2.506, 2.252, 8.018], [-2.102, 6.692, 8.119], [-0.05, 11.44, 9.842], [-4.291, 6.501, 9.782], [-0.164, 2.389, 9.744], [-4.554, 11.278, 9.819], [0.087, 6.6, 9.978], [-4.473, 15.779, 9.949], [0.527, 9.071, 10.819], [-3.96, 8.857, 10.79], [3.159, 9.033, 10.8], [-5.804, 13.824, 11.244], [-6.976, 11.03, 11.817], [0.58, 4.797, 12.224], [-1.915, 9.4, 12.396], [-5.911, 8.142, 12.537], [1.933, 10.161, 12.734], [0.05, 0.572, 13.734], [-2.494, 5.804, 13.772], [1.139, 7.522, 13.816], [-1.613, 13.173, 13.82], [-4.979, 11.466, 13.942], [-3.781, 8.543, 14.679], [-0.29, 10.44, 14.722], [-1.171, 3.262, 14.724], [2.361, 4.945, 14.802], [-2.874, 15.746, 14.831], [-0.75, 6.856, 16.095], [-6.979, 10.432, 16.065], [-4.287, 5.079, 16.115], [2.814, 8.649, 16.083], [-3.33, 12.269, 16.211], [-2.074, 9.608, 16.983], [-4.808, 14.972, 16.977], [0.554, 4.217, 16.989], [1.479, 11.405, 16.999], [-5.64, 7.825, 16.994], [0.347, 9.181, 17.642], [-0.551, 2.014, 17.638], [-3.219, 7.397, 17.656], [-5.912, 12.74, 17.664], [-2.323, 14.575, 17.698], [-0.983, 11.871, 18.769], [-8.146, 8.305, 18.729], [-1.888, 4.714, 18.756], [-4.569, 10.079, 18.749], [1.68, 6.501, 18.744], [-1.45, 8.306, 19.862], [-4.14, 13.674, 19.872], [2.126, 10.096, 19.856], [-5.018, 6.537, 19.882], [1.22, 2.942, 19.864], [-2.771, 10.952, 20.954], [3.485, 7.382, 20.946], [-3.664, 3.809, 20.96], [-6.347, 9.165, 20.952], [-0.086, 5.588, 20.953], [1.037, 7.81, 21.535], [-1.649, 13.179, 21.544], [0.141, 0.662, 21.54], [-2.532, 6.023, 21.541], [-5.225, 11.386, 21.542], [-0.282, 10.457, 22.62], [-2.965, 15.818, 22.625], [-1.178, 3.306, 22.622], [-3.857, 8.67, 22.623], [2.402, 5.095, 22.622], [-0.728, 6.883, 23.76], [-3.411, 12.246, 23.766], [2.843, 8.669, 23.761], [-4.304, 5.099, 23.766], [-6.985, 10.457, 23.765], [-2.097, 9.601, 24.847], [-4.769, 14.962, 24.852], [1.476, 11.384, 24.845], [-5.664, 7.814, 24.852], [0.591, 4.238, 24.844], [0.353, 9.165, 25.433], [-2.32, 14.528, 25.44], [-0.536, 2.018, 25.431], [-3.216, 7.377, 25.432], [-5.891, 12.742, 25.436], [-1.017, 11.88, 26.521], [-8.141, 8.314, 26.527], [-1.904, 4.736, 26.504], [-4.579, 10.09, 26.534], [1.674, 6.525, 26.515], [-1.454, 8.292, 27.646], [-4.12, 13.651, 27.655], [2.133, 10.078, 27.636], [-5.002, 6.511, 27.657], [1.247, 2.93, 27.638]]}}], "notes_on_the_results": {"notes": ["in cell 1 the two interfaces together are rich in the semiconductor's anions, as the search could choose among a face's endings and add atoms; a real contact with fewer to draw on could have another barrier", "at electron barriers under 0.16 eV the Fermi level is inside r²SCAN's own conduction band, whose electrons may hold the barrier up", "in its cell the two crystals have mixed, so the interface isn't abrupt: the barrier there is that of the mixed layer found, and not of the contact's own crystal and face, and the interface energy includes the heat of that reaction, as far as this thin cell and short search let it go", "the search could add or remove atoms at the chemical potentials given, as if from a reservoir, and the interface energy includes what that gained; had the two crystals been their only source, with pure elements left over or the alloy's proportions shifted, the same cells would give 0.62 J/m², or less if those elements reacted in turn", "along (001) this ordered alloy is a stack of pure planes, and the search tried only three of each face's four endings, so which parent compound's layer meets the contact, and a surplus of up to a plane, may come from that limit or from only a slight preference"]}, "run_times": ["structure search with the learned potential PET-MAD (196 atoms): 643 s on 16 vCPUs (Intel Xeon).", "r²SCAN relaxation in our DFT code (196 atoms): 4,643 s on 60 vCPUs (Intel Xeon).", "r²SCAN single point in our DFT code (196 atoms): 2,289 s on 60 vCPUs (Intel Xeon)."]}